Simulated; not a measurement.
{"reaction": "Zn(SH)2 → Zn(SH) + SH", "what": "Loss of SH from bis(sulfanyl)zinc as a radical, in the gas", "ligands": {"SH": "sulfanyl"}, "about": "Each species is calculated as one uncharged molecule in vacuum, in its lowest form found, whatever its form in a real solid, liquid or vapour. Molecules are chosen to fill series, and some have never been made.", "series": ["Loss of SH from M(SH)2 as a radical, in the gas", "Loss of X from ZnX2 as a radical, in the gas", "Loss of SH from Zn(SH)Z as a radical, in the gas"], "method": {"program": "The DFT code, in Gaussian basis sets, with all electrons and scalar relativity (X2C).", "structures": "Shapes, conformers and spins were searched with the learned potential OrbMol-v2. The lowest few of each spin were then relaxed in PBE0-D3(BJ), which also gave the harmonic vibrations. That used x2c-TZVPPall on C and H, and the energies' basis on other atoms.", "energies": "Single points on those structures, each with a search for lower electronic states, in x2c-TZVPPall (quadruple zeta from K on) with added diffuse functions, and with no counterpoise correction. Open shells are unrestricted, and so is a singlet where that lowers it. Each species has the spin that is lowest in ωB97M-V, which is the main method. ωB97M(2) is a double hybrid.", "CCSD(T)": "On restricted Hartree–Fock orbitals, in x2c-TZVPPall, plus MP2's change on going to x2c-QZVPPall with added diffuse functions. Hf to Hg instead have cc-pwCVTZ-PP and cc-pwCVQZ-PP, with core potentials. The valence is correlated, with any shells just under it, and the rest is frozen. It isn't extrapolated to a complete basis.", "thermal_terms": "An ideal gas at 1 bar, of rigid rotors with PBE0-D3(BJ)'s unscaled harmonic vibrations. The entropy of modes under about 100 cm⁻¹ is damped by Grimme's formula. Only one conformer counts, so entropies and free energies of floppy molecules are rough. All the methods share these terms, and the spin–orbit shift.", "charges_and_bond_orders": "Intrinsic charges and spin populations come from the DFT code's own form of intrinsic atomic orbitals, and bond orders are Wiberg–Mayer indices in similar orbitals.", "spin_orbit_coupling": "Only degenerate radicals' first-order lowering is counted, from their PBE0 orbitals, or for a free atom from the DFT code's built-in PBE atom."}, "check_against_measurements": "This reaction counts as unchecked, as the check had too few cases like it. On 36 measured main-group bond enthalpies (nearly all to H, halogens or alkyls, and none of them to Ga or In), ωB97M-V is off by a mean of 10 kJ/mol (3.1%), and passes the marks that were set beforehand.", "check_of_the_search": "Of 139 random reactions that were searched again, with 2.5 times the effort and other random starts, 0 of 263 species and 2 of 32 saddles came out over 4 kJ/mol lower. The largest fall in a barrier was 41 kJ/mol (13%). The reaction enthalpies moved by a mean of 0.1 kJ/mol (0.04%). That leaves out 1 whose repeat hadn't ended.", "products_less_reactants": {"enthalpy_at_298_K_kJ_per_mol": {"ωB97M-V": 351.3, "PBE0-D3(BJ)": 343.6, "r²SCAN-D4": 344.5, "ωB97M(2)": 353.1, "CCSD(T)": 356.4}, "agreement": "The 5 values agree on its sign. They span 13 kJ/mol, or 4% of ωB97M-V's.", "its_parts_kJ_per_mol": {"ωB97M-V electronic energy": 360.0, "spin–orbit shift": -2.3, "PBE0-D3(BJ) zero-point energy": -9.3, "heating to 298 K": 2.9}, "PBE0-D3(BJ)_entropy_at_298_K_J_per_mol_K": 145, "ωB97M-V_Gibbs_energy_at_1_bar_kJ_per_mol": {"298 K": 308, "500 K": 278, "700 K": 248}, "D3(BJ)_dispersion's_part_of_PBE0's_value_kJ_per_mol": 4.4}, "the_broken_bond_in_PBE0-D3(BJ)": {"ligand": "SH", "distances_Å": {"Zn–S": 2.144}, "bond_order": 0.58, "relaxed_force_constant_N_per_m": 220, "ligand's_intrinsic_charge_e": -0.6, "ligand's_Bader_charge_e": -0.43, "electronic_energy_to_part_the_unrelaxed_fragments_kJ_per_mol": 355, "their_relaxation_afterwards_kJ_per_mol": {"the rest": -4, "the ligand": 0}}, "ceilings_on_the_rate": {"method": "A rough ceiling, as no path was searched: the equilibrium constant, times the rate at which the two products would rejoin if every collision of hard spheres 5 Å across did so, and at most kT/h. A barrier to rejoining, a change of spin or the need to line up makes the real rate lower, perhaps by powers of ten. It's the forward rate alone, in the high-pressure limit, so a small molecule at a reactor's pressure can be far slower, and a surface far faster. The rates aren't checked against measurements, and an error of 10 kJ/mol changes one 8-fold at 300 °C. The methods share their entropies, whose error can be tenfold too, and isn't in the spread.", "200 °C": {"log10_of_the_rate_per_s": {"ωB97M-V": -21.2, "PBE0-D3(BJ)": -20.4, "r²SCAN-D4": -20.5, "ωB97M(2)": -21.4, "CCSD(T)": -21.8}, "spread_across_methods_in_powers_of_ten": 1.4, "in_ωB97M-V": {"set_by": "the products' parting", "ΔH_kJ_per_mol": 351, "log10_of_the_prefactor_of_exp(−ΔH/RT)_per_s": 17.5}}, "300 °C": {"log10_of_the_rate_per_s": {"ωB97M-V": -14.5, "PBE0-D3(BJ)": -13.8, "r²SCAN-D4": -13.9, "ωB97M(2)": -14.6, "CCSD(T)": -14.9}, "spread_across_methods_in_powers_of_ten": 1.2, "in_ωB97M-V": {"set_by": "the products' parting", "ΔH_kJ_per_mol": 350, "log10_of_the_prefactor_of_exp(−ΔH/RT)_per_s": 17.4}}, "400 °C": {"log10_of_the_rate_per_s": {"ωB97M-V": -9.7, "PBE0-D3(BJ)": -9.1, "r²SCAN-D4": -9.2, "ωB97M(2)": -9.9, "CCSD(T)": -10.1}, "spread_across_methods_in_powers_of_ten": 1.0, "in_ωB97M-V": {"set_by": "the products' parting", "ΔH_kJ_per_mol": 349, "log10_of_the_prefactor_of_exp(−ΔH/RT)_per_s": 17.3}}}, "species": [{"species": "Zn(SH)2", "name": "bis(sulfanyl)zinc", "formula": "H2S2Zn", "spin": "singlet", "starts_relaxed": {"by the learned potential": 32, "by DFT, until clearly higher": 5}, "in_PBE0-D3(BJ)": {"bonds_to_the_centre": [{"ligand": "SH", "count": 2, "distances_Å": {"Zn–S": 2.144}, "bond_order": 0.58, "relaxed_force_constant_N_per_m": 220, "ligand's_intrinsic_charge_e": -0.6}], "angles_degrees": {"S–Zn–S": [179]}, "centre's_charge_e": {"intrinsic": 1.21, "Bader": 0.87}, "dipole_moment_D": 0.92, "highest_filled_level_eV": -7.58, "orbital_gap_eV": 6.44, "zero_point_energy_kJ_per_mol": 47.1, "entropy_at_298_K_J_per_mol_K": 320, "strongest_harmonic_infrared_bands_[cm⁻¹,km/mol]": [[101, 14], [150, 10], [475, 52], [653, 5], [2699, 4]], "atoms_Å": "Zn 0.000 0.000 0.000; S 0.984 -0.625 -1.799; H 1.477 0.603 -2.040; S -1.027 0.599 1.785; H 0.028 0.320 2.569"}}, {"species": "Zn(SH)", "name": "(sulfanyl)zinc", "formula": "HSZn", "spin": "doublet", "⟨S²⟩_in_ωB97M-V": 0.755, "starts_relaxed": {"by the learned potential": 8, "by DFT, until clearly higher": 3}, "in_PBE0-D3(BJ)": {"bonds_to_the_centre": [{"ligand": "SH", "count": 1, "distances_Å": {"Zn–S": 2.229}, "bond_order": 0.61, "relaxed_force_constant_N_per_m": 144, "ligand's_intrinsic_charge_e": -0.66}], "centre's_charge_e": {"intrinsic": 0.66, "Bader": 0.43}, "centre's_intrinsic_spin_population": 0.66, "dipole_moment_D": 1.81, "highest_filled_level_eV": -6.03, "orbital_gap_eV": 2.89, "zero_point_energy_kJ_per_mol": 21.6, "entropy_at_298_K_J_per_mol_K": 269, "strongest_harmonic_infrared_bands_[cm⁻¹,km/mol]": [[334, 20], [578, 11], [2694, 2]], "atoms_Å": "Zn 0.000 0.000 0.000; S -0.332 0.180 2.196; H -0.469 -1.153 2.313"}}, {"species": "SH", "name": "sulfanyl radical", "formula": "HS", "smiles": "[SH]", "spin": "doublet", "⟨S²⟩_in_ωB97M-V": 0.753}], "run_times": ["search over shapes, conformers and spins, with the learned potential OrbMol-v2, 3 runs (2 to 5 atoms): 11 to 22 s each on 4 vCPUs (AMD EPYC).", "PBE0-D3(BJ) relaxations and vibrations, in the DFT code, 3 runs (2 to 5 atoms): 5 to 199 s each on 4 vCPUs (AMD EPYC).", "single points in four functionals, with PBE0's charges and bond orders, in the DFT code, 3 runs (2 to 5 atoms): 8 to 52 s each on 4 vCPUs (AMD EPYC).", "CCSD(T) in a triple-zeta basis, and MP2 in a quadruple-zeta one, in the DFT code (5 atoms): 22 s on 8 vCPUs (AMD EPYC).", "CCSD(T) in a triple-zeta basis, and MP2 in a quadruple-zeta one, in the DFT code, 2 runs (2 to 3 atoms): 4 to 22 s each on 4 vCPUs (AMD EPYC).", "PBE0-D3(BJ) single points of the two unrelaxed fragments, in the DFT code (3 atoms): 10 s on 4 vCPUs (AMD EPYC)."]}